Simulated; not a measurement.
{"formula": "BaZrF6", "space_group": "Cmme", "property": "phonon spectrum", "method": {"name": "harmonic phonons by finite displacements in r²SCAN", "program": "Our DFT code for the forces and phonopy 4.13 for the interpolation, with our own scripts for the force constants and sums", "known_error": "In our tests of r²SCAN, 11 of 136 crystals with a measured structure had an imaginary mode, and in 7 crystals whose lowest mode was at 20i to 73i cm⁻¹, VASP's lay within 9 cm⁻¹ of it."}, "notes": ["The force constants are from frozen waves at 6 distinct wavevectors, on a superlattice that is at least 10 Å across.", "The LO–TO splitting is from Born charges and ε∞ found by perturbation theory in our DFT code with r²SCAN.", "The optical frequencies at Γ are without the shift of the longitudinal modes.", "The zone's boundary is listed only where a wave doubles the cell.", "The dispersion's lines are in the reciprocal axes of the conventional cell, and run from Γ up to the wave that doubles the primitive cell. A point with * is interpolated, which is least sure for the lowest branches, and can make a real mode imaginary. At ζ = 0 the longitudinal modes have their shift for that direction.", "A negative frequency is an imaginary one.", "Wavevectors q are in the reciprocal axes of the conventional cell. After ≡ comes the shortest equivalent one.", "The remaining notes are on the crystal's structure and ground state.", "A real form can lie above another if it is made at high pressure or temperature. DFT can also misrank two forms, as r²SCAN puts rutile above anatase, and hcp Co above bcc.", "The gap of a halide in r²SCAN is typically 25 to 35% too narrow, by our tests."], "caution": "Some of these results are doubtful; see the notes after them.", "structure": {"cell": {"a": 7.626, "b": 11.514, "c": 5.464}, "sites": [["Ba", "4g", 0, 0.25, 0.4377], ["Zr", "4a", 0.25, 0, 0], ["F", "8m", 0, 0.0658, 0.1586], ["F", "16o", 0.1924, 0.1265, 0.7518]], "relaxed_in": "r²SCAN", "starting_structure": "a measured one from the Crystallography Open Database"}, "values": {"has_imaginary_modes": null, "highest_frequency_cm-1": 595, "optical_frequencies_at_gamma_cm-1": [-10, 60, 87, 91, 95, 101, 107, 119, 119, 125, 142, 150, 151, 155, 172, 177, 178, 193, 199, 209, 215, 219, 219, 225, 241, 276, 292, 294, 307, 334, 341, 358, 363, 376, 379, 425, 433, 449, 460, 463, 476, 484, 484, 552, 555], "highest_longitudinal_frequency_at_gamma_cm-1": 594, "frequencies_at_zone_boundary_cm-1": {"q = (1, 0, 1/2) ≡ (0, 1, 1/2)": [46, 53, 56, 67, 83, 90, 97, 100, 100, 103, 114, 123, 130, 134, 145, 146, 158, 168, 179, 184, 199, 201, 202, 222, 225, 225, 230, 240, 243, 299, 302, 328, 337, 341, 367, 367, 374, 378, 434, 442, 462, 467, 480, 481, 486, 511, 543, 553], "q = (1, 0, 0) ≡ (0, 1, 0)": [51, 58, 68, 72, 89, 90, 91, 94, 98, 105, 107, 115, 126, 132, 142, 158, 160, 162, 170, 192, 199, 201, 201, 222, 222, 233, 235, 237, 267, 287, 300, 317, 335, 342, 354, 363, 367, 373, 432, 433, 446, 448, 452, 485, 509, 552, 557, 595], "q = (1/2, 1/2, 0)": [54, 54, 64, 64, 68, 68, 98, 98, 107, 107, 120, 120, 138, 138, 158, 158, 164, 164, 177, 177, 208, 208, 214, 214, 228, 228, 249, 249, 282, 282, 289, 289, 340, 340, 368, 368, 375, 375, 432, 432, 450, 450, 483, 483, 521, 521, 557, 557], "q = (0, 0, 1/2)": [57, 62, 72, 84, 91, 95, 104, 108, 117, 119, 123, 130, 148, 152, 152, 153, 155, 162, 173, 181, 183, 191, 196, 214, 217, 220, 223, 230, 269, 295, 307, 307, 316, 332, 346, 372, 376, 381, 438, 443, 444, 459, 460, 486, 499, 550, 554, 578], "q = (1/2, 1/2, 1/2)": [66, 66, 78, 78, 97, 97, 104, 104, 110, 110, 123, 123, 138, 138, 156, 156, 165, 165, 180, 180, 201, 201, 213, 213, 218, 218, 244, 244, 275, 275, 293, 293, 341, 341, 354, 354, 377, 377, 445, 445, 453, 453, 484, 484, 509, 509, 554, 554]}, "dispersion_cm-1": {"(ζ, 0, 0)": {"ζ = 0": [-10, 0, 0, 0, 60, 91, 95, 97, 101, 107, 119, 119, 125, 143, 150, 151, 155, 172, 177, 193, 199, 209, 215, 219, 219, 225, 241, 276, 292, 294, 299, 307, 334, 341, 358, 363, 379, 425, 429, 433, 460, 463, 476, 484, 484, 494, 552, 555], "ζ = 1/2*": [35, 43, 48, 72, 87, 88, 96, 97, 101, 106, 109, 130, 132, 139, 158, 160, 162, 165, 172, 182, 205, 210, 211, 221, 226, 232, 233, 261, 278, 279, 285, 306, 332, 348, 358, 368, 375, 396, 428, 433, 451, 458, 461, 485, 505, 534, 554, 559], "ζ = 1": [51, 58, 68, 72, 89, 90, 91, 94, 98, 105, 107, 115, 126, 132, 142, 158, 160, 162, 170, 192, 199, 201, 201, 222, 222, 233, 235, 237, 267, 287, 300, 317, 335, 342, 354, 363, 367, 373, 432, 433, 446, 448, 452, 485, 509, 552, 557, 595]}, "(0, ζ, 0)": {"ζ = 0": [-10, 0, 0, 0, 60, 87, 91, 95, 101, 107, 119, 125, 137, 143, 151, 155, 172, 177, 178, 182, 193, 199, 209, 215, 219, 219, 226, 241, 276, 292, 295, 307, 341, 346, 358, 363, 376, 379, 425, 433, 449, 463, 476, 484, 484, 552, 555, 594], "ζ = 1/2*": [25, 46, 48, 63, 75, 78, 91, 91, 102, 109, 114, 117, 129, 135, 139, 153, 166, 174, 182, 187, 196, 204, 206, 219, 220, 226, 227, 237, 273, 290, 297, 311, 344, 346, 350, 361, 372, 376, 429, 433, 449, 452, 465, 484, 499, 553, 554, 594], "ζ = 1": [51, 58, 68, 72, 89, 90, 91, 94, 98, 105, 107, 115, 126, 132, 142, 158, 160, 162, 170, 192, 199, 201, 201, 222, 222, 233, 235, 237, 267, 287, 300, 317, 335, 342, 354, 363, 367, 373, 432, 433, 446, 448, 452, 485, 509, 552, 557, 595]}, "(0, 0, ζ)": {"ζ = 0": [-10, 0, 0, 0, 60, 87, 91, 95, 107, 116, 119, 119, 125, 150, 151, 155, 172, 177, 177, 178, 193, 199, 211, 215, 219, 219, 225, 241, 276, 294, 295, 307, 334, 341, 358, 376, 377, 379, 425, 433, 449, 460, 476, 484, 484, 552, 555, 585], "ζ = 1/4*": [32, 49, 53, 59, 80, 91, 95, 98, 113, 117, 118, 130, 131, 139, 152, 155, 168, 175, 179, 180, 190, 192, 210, 211, 217, 218, 221, 238, 273, 295, 302, 307, 325, 333, 361, 368, 376, 380, 434, 435, 452, 453, 470, 485, 492, 551, 554, 582], "ζ = 1/2": [57, 62, 72, 84, 91, 95, 104, 108, 117, 119, 123, 130, 148, 152, 152, 153, 155, 162, 173, 181, 183, 191, 196, 214, 217, 220, 223, 230, 269, 295, 307, 307, 316, 332, 346, 372, 376, 381, 438, 443, 444, 459, 460, 486, 499, 550, 554, 578]}}, "density_of_states": {"bin_width_cm-1": 40, "percent_of_modes": [1, 8, 14, 11, 10, 14, 3, 6, 6, 6, 3, 7, 5, 5, 1], "percent_imaginary": "<0.1"}, "mean_frequency_cm-1": null, "zero_point_energy_meV_per_atom": null, "vibrational_entropy_J_per_K_mol_atoms": null, "isochoric_heat_capacity_J_per_K_mol_atoms": null}, "ground_state": {"method": "r²SCAN", "program": "our DFT code", "energy_above_hull_meV_per_atom": 9, "magnetic_order": "none"}, "notes_on_the_results": {"notes": ["It isn't settled whether any mode is imaginary. The lowest calculated mode is 10i cm⁻¹ at Γ. That mode's stiffness is within the calculation's noise of zero. It has 95% of its kinetic energy on F. F moves furthest.", "The sums over the modes don't count as values, since they need every mode to be real, which is in doubt. With every imaginary mode taken as a real one of the same size, the sums over the zone give a mean frequency of 256 cm⁻¹, a zero-point energy of 47.6 meV per atom, and at 298 K an entropy of 26.6 and a heat capacity of 21.4 J/(K·mol of atoms).", "The remaining notes are on the crystal's structure and ground state.", "The crystal lies 9 meV per atom above another structure of this formula, a measured one (COD 2106543) in space group P2_1/c."]}, "run_times": {"this_property": ["Our DFT code, r²SCAN single point, 15 runs (16 atoms, 64 k-points): 13 to 24 s each on 4 vCPUs (AMD EPYC), summing to 4.9 min.", "Our DFT code, r²SCAN single point, 45 runs (32 atoms, 32 k-points): 13 to 25 s each on 16 vCPUs (AMD EPYC), summing to 12 min.", "Our DFT code, r²SCAN DFPT permittivity and Born charges with their ground state (16 atoms, 48 k-points, further k-points of its own for the field's response): 9 s on 16 vCPUs (AMD EPYC).", "phonopy, phonon spectrum and thermal properties from given force constants (16 atoms): 4 s on 4 vCPUs (AMD EPYC).", "phonopy, phonon density of states from given force constants (16 atoms): 2 s on 4 vCPUs (AMD EPYC).", "phonopy, phonon dispersion from given force constants (16 atoms): 2 s on 4 vCPUs (AMD EPYC).", "Together these used 3.6 vCPU-hours."]}}